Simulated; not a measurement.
{"material": "amorphous SiO₂/largely crystalline HfO₂ with an oxide layer of 50% C and 50% Y", "family": "dipole layers between amorphous silica and largely crystalline hafnia", "design": {"dopant": "Y", "codopant": "C", "share": 50}, "added_cations_1e14_per_cm2": {"C": 3.63, "Y": 3.63}, "method": "Learned potentials made this structure. NEP89 quenched the two films, and PET-MAD relaxed them, and then, with every mass set to 25 u, melted the middle of the stack at 5000 K, held it at 3200 K for 4.5 ps, cooled it to 1400 K in 9 ps and then to 100 K, and relaxed it. r²SCAN at 500 eV (PAW, Γ point, dipole correction) then relaxed it for up to 12 steps, towards 0.12 eV/Å. Atoms tagged 0 stayed where the potentials put them, and those tagged 2 moved as one body. The undoped stacks' and crystalline oxides' values were calculated beforehand in the DFT code, with the same PAW files. A threshold shift is the vacuum step of a blank, which is the same stack with a layer of HfO₂, less this stack's. In trials with C alone, no chain of bonds joined the silica to the hafnia in 12 of 16 cells. The shift of such a cell is that of two separate faces with the oxide between them, and not of a bonded gate stack. About half of the carbon was free CO₂.", "check_against_measurements": "This method missed its check: for six elements, differences between mean shifts were 0.32 V off, where 0.25 was allowed and predicting no change gives 0.44. That supports a large change's direction, and not its size. The other quantities are unchecked. No measured shift was compared for C. Measured with Y alone, in other stacks: −0.14 V for 0.1 nm of its oxide, and −0.22 V for 0.7 nm (Zheng et al., IEEE Transactions on Electron Devices, 2022).", "limits": "There is no silicon channel, gate metal or fixed charge, and the layer was put at the interface by hand. The potentials have no explicit long-range electrostatics. PET-MAD's energies favour large dipoles more than r²SCAN's do, so it probably exaggerates differences between layers. The slab's free faces can set its gap. The melt's height is fixed by an assumed volume for each oxide, which the added thickness mostly repeats.", "note": "This is one small glass. Its step scatters from glass to glass by 0.6 to 1.2 V, depending on the layer, so only the mean of many is a prediction. A state's shares are as the DFT code divides it among the atoms, and another division would give other shares.", "zero_of_the_shifts": "The blank only adds HfO₂ to HfO₂, which should shift nothing, yet its vacuum step lies 0.26 ± 0.05 V from that of the stack with no layer, for an unknown cause. So the zero of these shifts is unsure by about that much, and those from the blank were mostly more negative than the measured ones.", "threshold_shift_of_all_cells_V": {"mean": -0.481, "standard_error": 0.088, "cells": 124, "mean_from_the_stack_with_no_layer": -0.215}, "r2SCAN": {"vacuum_step_hafnia_less_silica_eV": -1.827, "slab_gap_eV": 3.407, "highest_filled_state_shares": {"Si": 0.01, "O": 0.94, "Hf": 0.01, "Y": 0.03, "C": 0.0}, "lowest_empty_state_shares": {"Si": 0.0, "O": 0.47, "Hf": 0.53, "Y": 0.0, "C": 0.0}, "threshold_shift_V": -0.195, "largest_force_left_eV_per_angstrom": 0.075, "dopants": {"C": {"effective_coordination_number": 2.66, "oxygen_bond_angstrom": 1.251, "share_of_its_oxygens_on_Si": 0.18, "share_of_its_oxygens_on_Hf": 0.18}, "Y": {"effective_coordination_number": 4.64, "oxygen_bond_angstrom": 2.233, "share_of_its_oxygens_on_Si": 0.18, "share_of_its_oxygens_on_Hf": 0.59}}, "Si_O_Si_bridges": 45, "oxygens_on_one_Si": 6, "O_O_bonds": 0}, "structure_from_the_learned_potentials": {"cell_angstrom": [10.5, 10.5, 30.0], "elements": "Si O O Si O O Si O O O O O O O O O O O Si Si O Si O O O O Si Si O O Si O O Si Si O Si O Si Si O O O O Si Si O O O O O O O Si Si O O O Si Si Si O O Si O O O Si O O O Si O Hf Hf O Hf O O O Hf O O Hf O O O O O O Hf Hf Hf O O O O Hf O Hf Hf O O Hf Hf O O Hf O Hf Hf O Hf O Hf O Hf O O O O O Hf O O Hf O O O Hf O O O O O O O O O O O Hf O Hf O O O O Y O O C O O O Y C C Y C O O O Y O O", "tags": "1101100101110010011011110110010001000101000001111001001000110110100010101112221221122122211212112222111212211222211211112211221211212112212211121111111111111111111111", "positions_angstrom": [[4.389, 9.849, 11.608], [3.642, 6.796, 9.804], [6.627, 9.704, 5.526], [9.999, 0.812, 11.262], [7.932, 6.353, 12.16], [6.718, 4.893, 7.72], [4.509, 2.993, 8.433], [5.893, 2.899, 9.255], [7.6, 8.615, 7.818], [2.478, 2.502, 13.464], [5.26, 5.928, 11.71], [7.417, 9.469, 10.42], [5.556, 5.339, 5.383], [1.045, 4.351, 6.044], [4.298, 9.862, 9.993], [8.348, 3.036, 8.384], [1.243, 9.675, 5.657], [7.362, 4.675, 10.35], [1.008, 6.145, 11.172], [0.204, 8.68, 6.434], [8.904, 9.832, 15.654], [7.44, 10.007, 11.959], [3.251, 0.333, 12.179], [1.065, 7.514, 10.266], [4.457, 6.346, 7.503], [8.487, 0.759, 11.867], [3.878, 6.785, 11.399], [7.862, 9.688, 6.603], [9.864, 2.401, 6.347], [0.773, 4.712, 10.441], [4.021, 10.445, 8.543], [7.293, 3.114, 5.935], [2.915, 6.08, 5.41], [0.879, 3.129, 10.016], [3.371, 5.82, 8.565], [4.822, 3.277, 6.854], [7.117, 3.914, 8.964], [10.34, 9.972, 10.371], [1.555, 5.878, 6.299], [6.761, 6.003, 11.054], [3.652, 4.265, 8.983], [3.831, 10.454, 5.422], [1.917, 5.953, 7.881], [3.85, 1.557, 8.632], [6.113, 4.17, 6.382], [2.156, 1.558, 12.233], [6.622, 7.107, 9.875], [2.45, 7.396, 14.192], [5.84, 10.312, 12.213], [1.891, 1.73, 6.276], [5.171, 9.845, 7.561], [2.121, 2.415, 10.812], [8.015, 0.734, 7.092], [0.844, 2.901, 6.78], [8.389, 8.614, 14.687], [9.223, 9.119, 5.925], [2.683, 10.059, 7.707], [0.941, 3.118, 8.394], [0.005, 8.554, 9.593], [7.652, 8.254, 9.393], [2.395, 0.167, 6.221], [2.479, 6.089, 11.913], [8.029, 9.076, 13.138], [8.362, 2.306, 6.913], [0.666, 0.881, 12.391], [4.749, 7.971, 5.504], [0.517, 7.113, 6.042], [4.431, 6.442, 5.888], [9.14, 7.687, 9.646], [0.293, 8.938, 8.041], [10.099, 2.206, 10.419], [5.069, 9.499, 5.962], [1.985, 3.916, 20.714], [0.879, 2.151, 20.54], [5.718, 0.562, 19.167], [3.673, 9.168, 22.798], [4.79, 7.42, 23.086], [6.155, 0.417, 24.559], [9.205, 8.821, 19.139], [3.671, 5.674, 22.798], [4.788, 0.419, 23.084], [3.093, 3.98, 17.203], [1.841, 2.329, 18.813], [7.454, 9.162, 24.187], [3.673, 2.171, 22.796], [10.1, 7.314, 20.987], [8.923, 5.666, 22.798], [6.199, 2.163, 22.6], [8.598, 0.413, 24.609], [7.292, 1.766, 19.615], [0.36, 9.285, 20.238], [2.205, 9.167, 24.191], [1.272, 5.918, 20.385], [3.349, 3.921, 24.61], [2.137, 0.17, 20.434], [2.862, 5.715, 19.209], [8.598, 3.911, 24.608], [4.788, 3.922, 23.084], [8.603, 7.415, 24.615], [7.45, 2.162, 24.185], [5.728, 5.797, 20.254], [4.94, 3.942, 20.873], [4.949, 0.159, 20.951], [2.202, 2.169, 24.186], [6.731, 8.021, 17.278], [0.906, 3.919, 24.56], [8.924, 9.162, 22.797], [3.568, 9.117, 20.546], [0.709, 1.865, 16.342], [10.042, 7.414, 23.09], [10.038, 3.914, 23.085], [0.953, 9.158, 22.607], [7.453, 5.664, 24.187], [2.032, 7.187, 16.874], [8.762, 6.824, 19.401], [3.354, 7.421, 24.617], [2.53, 0.552, 18.112], [7.626, 4.956, 20.215], [1.947, 7.926, 20.269], [8.453, 6.873, 17.397], [6.201, 9.161, 22.603], [6.161, 7.415, 24.56], [3.573, 5.926, 17.306], [2.944, 0.151, 16.268], [6.156, 3.918, 24.558], [2.202, 5.67, 24.19], [6.858, 9.951, 17.879], [0.949, 2.163, 22.602], [0.756, 10.104, 18.346], [3.507, 3.657, 19.242], [6.2, 5.664, 22.602], [4.042, 9.676, 18.688], [0.951, 5.663, 22.604], [9.764, 3.433, 20.878], [5.108, 5.069, 18.508], [3.348, 0.42, 24.609], [8.922, 2.162, 22.794], [10.165, 6.421, 12.097], [0.911, 7.414, 24.565], [0.907, 0.419, 24.56], [10.077, 0.552, 20.952], [7.745, 3.08, 20.902], [0.027, 3.958, 16.407], [10.038, 0.413, 23.085], [9.472, 2.368, 17.636], [5.257, 3.093, 15.067], [7.479, 3.571, 15.529], [4.104, 8.283, 12.003], [3.303, 8.659, 15.789], [4.371, 1.849, 18.583], [9.466, 7.42, 14.806], [2.411, 6.203, 14.593], [1.328, 5.5, 14.617], [4.824, 7.512, 16.935], [10.492, 5.833, 18.876], [10.379, 6.307, 16.359], [10.374, 2.735, 16.82], [9.095, 5.682, 12.422], [9.187, 0.062, 17.551], [6.364, 3.332, 15.287], [9.134, 4.596, 12.916], [6.761, 7.289, 19.301], [3.471, 5.613, 15.098], [2.121, 3.394, 15.296], [6.938, 8.172, 15.332], [4.641, 7.413, 20.978]]}, "structure_after_r2SCAN": {"cell_angstrom": [10.5, 10.5, 30.0], "elements": "Si O O Si O O Si O O O O O O O O O O O Si Si O Si O O O O Si Si O O Si O O Si Si O Si O Si Si O O O O Si Si O O O O O O O Si Si O O O Si Si Si O O Si O O O Si O O O Si O Hf Hf O Hf O O O Hf O O Hf O O O O O O Hf Hf Hf O O O O Hf O Hf Hf O O Hf Hf O O Hf O Hf Hf O Hf O Hf O Hf O O O O O Hf O O Hf O O O Hf O O O O O O O O O O O Hf O Hf O O O O Y O O C O O O Y C C Y C O O O Y O O", "tags": "1101100101110010011011110110010001000101000001111001001000110110100010101112221221122122211212112222111212211222211211112211221211212112212211121111111111111111111111", "positions_angstrom": [[4.256, 9.893, 11.609], [3.61, 6.79, 9.818], [6.627, 9.704, 5.526], [9.917, 0.858, 11.218], [7.883, 6.342, 12.183], [6.718, 4.893, 7.72], [4.509, 2.993, 8.433], [5.894, 2.898, 9.252], [7.6, 8.615, 7.818], [2.257, 2.589, 13.456], [5.223, 5.968, 11.728], [7.279, 9.563, 10.312], [5.556, 5.339, 5.383], [1.045, 4.351, 6.044], [4.157, 9.85, 10.001], [8.348, 3.036, 8.384], [1.243, 9.675, 5.657], [7.329, 4.7, 10.344], [0.97, 6.175, 11.159], [0.204, 8.68, 6.434], [8.451, 10.137, 15.492], [7.279, 10.132, 11.833], [3.11, 0.344, 12.239], [1.028, 7.549, 10.268], [4.457, 6.346, 7.503], [8.387, 0.825, 11.764], [3.835, 6.811, 11.416], [7.862, 9.688, 6.603], [9.864, 2.401, 6.347], [0.768, 4.738, 10.426], [4.021, 10.445, 8.543], [7.293, 3.114, 5.935], [2.915, 6.08, 5.41], [0.85, 3.153, 10.007], [3.371, 5.82, 8.565], [4.822, 3.277, 6.854], [7.117, 3.914, 8.964], [10.293, 10.028, 10.332], [1.555, 5.878, 6.299], [6.723, 6.019, 11.065], [3.652, 4.265, 8.983], [3.831, 10.454, 5.422], [1.917, 5.953, 7.881], [3.85, 1.557, 8.632], [6.113, 4.17, 6.382], [2.029, 1.592, 12.248], [6.593, 7.135, 9.897], [1.623, 7.665, 13.974], [5.696, 10.476, 12.095], [1.891, 1.73, 6.276], [5.171, 9.845, 7.561], [2.066, 2.406, 10.809], [8.015, 0.734, 7.092], [0.844, 2.901, 6.78], [7.958, 8.855, 14.608], [9.223, 9.119, 5.925], [2.683, 10.059, 7.707], [0.941, 3.118, 8.394], [-0.03, 8.593, 9.593], [7.604, 8.288, 9.392], [2.395, 0.167, 6.221], [2.428, 6.126, 11.937], [7.77, 9.161, 13.006], [8.362, 2.306, 6.913], [0.543, 0.905, 12.387], [4.749, 7.971, 5.504], [0.517, 7.113, 6.042], [4.431, 6.442, 5.888], [9.093, 7.755, 9.697], [0.293, 8.938, 8.041], [10.048, 2.262, 10.405], [5.069, 9.499, 5.962], [1.169, 4.302, 20.529], [0.022, 2.544, 20.334], [4.909, 0.914, 18.935], [2.84, 9.566, 22.599], [3.958, 7.818, 22.888], [5.323, 0.815, 24.36], [8.424, 9.14, 18.948], [2.839, 6.071, 22.599], [3.955, 0.816, 22.885], [2.272, 4.399, 17.062], [1.121, 2.678, 18.7], [6.621, 9.56, 23.988], [2.84, 2.568, 22.597], [9.312, 7.68, 20.804], [8.091, 6.064, 22.599], [5.367, 2.56, 22.401], [7.765, 0.81, 24.41], [6.459, 2.149, 19.437], [-0.432, 9.64, 20.068], [1.373, 9.565, 23.992], [0.544, 6.305, 20.224], [2.516, 4.318, 24.411], [1.314, 0.528, 20.267], [2.206, 6.102, 19.108], [7.765, 4.309, 24.409], [3.955, 4.319, 22.885], [7.77, 7.812, 24.416], [6.618, 2.56, 23.986], [4.907, 6.204, 20.048], [4.161, 4.321, 20.682], [4.148, 0.58, 20.744], [1.37, 2.567, 23.987], [6.016, 8.349, 17.089], [0.074, 4.317, 24.361], [8.092, 9.56, 22.599], [2.764, 9.535, 20.355], [0.23, 2.135, 16.327], [9.209, 7.812, 22.891], [9.205, 4.312, 22.886], [0.121, 9.555, 22.408], [6.62, 6.061, 23.988], [1.327, 7.528, 16.744], [7.977, 7.123, 19.236], [2.522, 7.819, 24.418], [1.719, 0.912, 17.868], [6.805, 5.339, 20.048], [1.166, 8.305, 20.102], [7.713, 7.115, 17.264], [5.369, 9.558, 22.404], [5.328, 7.812, 24.362], [2.89, 6.306, 17.152], [2.24, 0.448, 16.062], [5.324, 4.315, 24.36], [1.37, 6.067, 23.991], [6.106, 10.3, 17.666], [0.117, 2.56, 22.403], [0.0, 10.407, 18.174], [2.722, 4.008, 19.079], [5.368, 6.062, 22.403], [3.251, 10.056, 18.498], [0.118, 6.061, 22.406], [8.914, 3.815, 20.691], [4.402, 5.415, 18.286], [2.516, 0.818, 24.41], [8.09, 2.559, 22.596], [10.104, 6.426, 12.054], [0.079, 7.811, 24.366], [0.074, 0.817, 24.361], [9.256, 0.921, 20.754], [6.879, 3.455, 20.728], [-0.625, 4.155, 16.279], [9.206, 0.811, 22.886], [8.957, 2.583, 17.614], [4.306, 3.323, 15.311], [6.537, 3.831, 15.693], [4.024, 8.319, 12.028], [2.513, 8.968, 15.536], [3.611, 2.23, 18.336], [8.982, 7.636, 14.794], [1.743, 6.503, 14.446], [0.749, 5.684, 14.548], [4.118, 7.907, 16.697], [9.769, 6.159, 18.731], [9.754, 6.494, 16.34], [9.827, 2.971, 16.765], [9.051, 5.685, 12.41], [8.422, 0.345, 17.422], [5.422, 3.586, 15.501], [9.115, 4.599, 12.914], [5.996, 7.672, 19.131], [2.879, 6.085, 14.949], [1.554, 3.623, 15.134], [6.459, 8.521, 15.195], [3.848, 7.826, 20.788]]}, "run_times": ["melt and quench of 2 cells with the learned potential PET-MAD, 64 runs (166 atoms): 2,106 to 6,745 s each on 4 vCPUs (AMD EPYC, Intel Xeon).", "r²SCAN relaxation, 125 runs (166 atoms): 161 to 999 s each on 16 vCPUs (AMD EPYC, Intel Xeon).", "HSE06 single point, 4 runs (166 atoms): 435 to 1,223 s each on 16 vCPUs (AMD EPYC, Intel Xeon)."]}